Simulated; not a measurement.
{"formula": "La6C2NS3", "space_group": "C2/m", "property": "optical response and colour of a metal", "method": {"name": "r²SCAN", "program": "dft", "known_error": "In our tests on 21 metals, its reflectance near 633 nm missed the measured one by 4 percentage points in the median, but by 19 to 28 in copper, TiN and AuAl₂, and in an earlier test by 38 in VN."}, "notes": ["The spectrum is that of independent particles, without local fields or spin–orbit coupling. The free electrons' damping isn't calculated, but taken as 0.1 eV. The transitions between bands are smeared by 0.1 eV, and their lifetimes, which would smooth peaks and dips, are left out.", "A reflectance is a flat surface's at normal incidence, and the colour is that of its mirror reflection in daylight. They and ε are means over polarisations. The film is free-standing and has that mean ε, and the sunlight is AM1.5G. The sphere is far smaller than the wavelength, and a value for a range is a mean over photon energy. The dip is the lowest clear local minimum from 390 to 750 nm, and its place is only rough.", "r²SCAN misplaces the f levels of La, so the transitions from or to them are unreliable.", "The lowest plasmon is taken as the first energy at which ε₁ rises through zero with an ε₂ under 2, or under 5 if that zero is sharp. The strongest peak of energy loss can lie far higher."], "values": {"unscreened_plasma_energy_of_free_electrons_eV": 2.88, "polarisation_of_plasmon_and_onset": "none, as they are those of the mean ε", "lowest_plasmon_eV": 0.89, "interband_onset_eV": null, "width_of_clear_window_above_plasmon_eV": 0.04, "reflectance_percent": {"450 nm": 23, "550 nm": 21, "633 nm": 22, "650 nm": 22}, "permittivity_at_633_nm": {"ε1": 4.7, "ε2": 4.2}, "dip_in_reflectance": {"wavelength_nm": 570, "reflectance_percent": 21}, "interband_ε2": {"0.5 eV": 0.79, "0.75 eV": 0.24, "1 eV": 1.5, "1.25 eV": 3.8, "1.5 eV": 4.9, "2 eV": 3.9, "3 eV": 4.0, "5 eV": 7.7}, "colour_CIELAB": {"L*": 53, "a*": 1, "b*": -3, "C*": 4}, "sunlight_absorbed_by_an_opaque_piece_percent": 72, "daylight_through_a_10_nm_film_percent": 66, "width_of_hyperbolic_range_eV": 0.0, "absorption_of_a_small_sphere_in_water_um2_per_um3": {"400 to 700 nm": 9.8, "700 to 1350 nm": 7.1}, "mean_interband_ε2_from_800_to_2500_nm": 2.2}, "structure": {"cell": {"a": 6.859, "b": 11.875, "c": 7.15, "beta": 108.65}, "sites": [["La", "4i", 0.26, 0, 0.7843], ["La", "8j", 0.2376, 0.1657, 0.2153], ["C", "4g", 0, 0.3335, 0], ["N", "2a", 0, 0, 0], ["S", "2d", 0, 0.5, 0.5], ["S", "4h", 0, 0.1679, 0.5]], "relaxed_in": "r²SCAN", "starting_structure": "a calculated one from the Alexandria database"}, "ground_state": {"method": "r²SCAN", "program": "dft", "energy_above_hull_meV_per_atom": 28, "magnetic_order": "none"}, "notes_on_the_results": {"notes": ["With the transitions between bands, the lowest plasmon lies at 0.89 eV, where the mean ε₁ rises through zero and ε₂, with the free electrons' part, is 1.8.", "Up to 8 eV, the mean ε₂ of the transitions between bands has local peaks of 5.1 at 1.6 eV, 6.6 at 3.8 eV and 9.6 at 6.8 eV. It is already over 1 at 0.3 eV, the lowest energy that is looked at, so no onset is given. But it falls under 1 higher up. Counting only energies below 5 eV, it stays there longest from 0.47 eV, and that stretch ends at 0.94 eV. It stays under 1 from the plasmon up to 0.94 eV, which is a clear window of 0.04 eV, less than the transitions are smeared by.", "Between 0.5 and 5 eV, a small sphere of it in water absorbs with its most prominent peak at 0.80 eV, where its cross-section for each volume is 42 μm² per μm³ and ε is −3.6 + 1.9i for the polarisation that absorbs most. The sphere's plasmon needs ε₁ near −3.5 and a small ε₂.", "From 6.69 eV to 6.90 eV, ε₁ is negative for one polarisation and positive for another. But to count as hyperbolic it has to be larger in size than ε₂ in both, and no such range is 0.05 eV wide. Within that stretch it comes nearest at 6.83 eV, where ε is −1.1 + 9.5i perpendicular to the ab plane and 1.2 + 9.7i along b."]}, "run_times": {"this_property": ["r²SCAN single point with independent-particle optics (12 atoms, 240 k-points, 201 bands, k·p interpolation between the k-points): 78 s on 16 vCPUs (AMD EPYC)."]}}